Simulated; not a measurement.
{"formula": "K2O2", "space_group": "Cmce", "property": "elastic stiffness", "method": {"name": "r²SCAN, from the stresses under strains of about 1% with the atoms relaxed, at 0 K", "program": "dft", "known_error": "In our tests of r²SCAN on semiconductors and insulators without moments, the bulk modulus was typically 6% from the measured one (167 crystals), and the shear modulus 4%, mostly too high (57)."}, "notes": ["The constants are the independent ones, in Voigt's notation, with x along a and y in the plane of a and b.", "The first three moduli are a polycrystal's, as Hill's means of Reuss's and Voigt's bounds, and they give the sound speeds and the Debye temperature. The hydrostatic bulk modulus is a single crystal's, in the limit of zero pressure. The minimum conductivity is Cahill's estimate of what vibrations alone would carry in the same solid fully disordered, at high temperature, and isn't the crystal's.", "An elastically stable crystal can still have unstable vibrations.", "The remaining notes are on the crystal's structure and ground state.", "The gap in r²SCAN is typically 20 to 30% too narrow, by our tests."], "values": {"bulk_modulus_GPa": 37.3, "shear_modulus_GPa": 16.4, "young_modulus_GPa": 43.0, "poisson_ratio": 0.31, "elastically_stable": true, "elastic_constants_GPa": {"C11": 70.7, "C12": 24.7, "C13": 27.4, "C22": 54.6, "C23": 29.1, "C33": 50.4, "C44": 18.6, "C55": 19.2, "C66": 14.8}, "density_g_per_cm3": 2.44, "hydrostatic_bulk_modulus_GPa": 37.1, "bulk_modulus_bounds_GPa": [37.1, 37.6], "shear_modulus_bounds_GPa": [16.1, 16.8], "universal_anisotropy_index": 0.24, "bulk_over_shear_modulus": 2.27, "young_moduli_along_x_y_z_GPa": [53.7, 36.4, 31.5], "linear_compressibilities_along_x_y_z_per_TPa": [6.65, 9.62, 10.7], "longitudinal_sound_speed_km_per_s": 4.93, "transverse_sound_speed_km_per_s": 2.6, "mean_sound_speed_km_per_s": 2.91, "debye_temperature_K": 325, "minimum_lattice_thermal_conductivity_W_per_m_K": 0.8}, "measured": ["Measured: density 2.4 g/cm³."], "structure": {"cell": {"a": 6.694, "b": 6.961, "c": 6.45}, "sites": [["K", "8e", 0.25, 0.159, 0.25], ["O", "8f", 0, 0.0874, 0.5687]], "relaxed_in": "r²SCAN", "starting_structure": "a measured one from the Crystallography Open Database"}, "ground_state": {"method": "r²SCAN", "program": "dft", "energy_above_hull_meV_per_atom": 0, "magnetic_order": "none"}, "run_times": {"this_property": ["r²SCAN relaxation in a fixed cell for the elastic constants, 6 runs (8 atoms, 144 k-points): from 7 s to 11 s (both of those: 3 steps) on 16 vCPUs (AMD EPYC), summing to 54 s."]}}